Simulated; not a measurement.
{"formula": "Ni5AlB2", "space_group": "Immm", "property": "Bader charges", "method": {"name": "r²SCAN, with Bader's analysis of the density", "program": "our DFT code", "known_error": "In our tests on over 100 crystals, our DFT code's and VASP's mean charges of an element differed by 0.01 e in the median, and by about 0.3 e at most, in perchlorates, where our DFT code's match a calculation with all the electrons."}, "notes": ["Sites are numbered by element in the order of the structure's list, and are given only where an element's atoms differ by 0.05 e or more.", "A Bader charge is not an oxidation state: in a salt it's usually smaller, and in an alloy it also counts how the atoms share the space.", "Our own script averages the atoms' charges, and gives any maximum of the density on a bond between two like atoms of a non-metal or metalloid to those atoms.", "Electrons between the atoms, as in an electride, count as an atom's unless the density has a maximum there."], "values": {"mean_charges_e": {"Ni": -0.26, "Al": 1.71, "B": -0.2}, "charges_of_unlike_sites_e": {"Ni1": -0.36, "Ni2": -0.24}, "mean_basin_volumes_Å3": {"Ni": 11.7, "Al": 7.0, "B": 7.2}}, "structure": {"cell": {"a": 3.092, "b": 5.04, "c": 10.228}, "sites": [["Ni", "2a", 0, 0, 0], ["Ni", "8l", 0, 0.2547, 0.3477], ["Al", "2d", 0.5, 0, 0.5], ["B", "4i", 0, 0, 0.1973]], "relaxed_in": "r²SCAN", "starting_structure": "a calculated one from the Alexandria database"}, "ground_state": {"method": "r²SCAN", "program": "our DFT code", "energy_above_hull_meV_per_atom": 86, "magnetic_order": "none"}, "run_times": {"this_property": ["Our DFT code, r²SCAN single point with Bader charges (8 atoms, 1,080 k-points): 38 s on 4 vCPUs (AMD EPYC)."]}}